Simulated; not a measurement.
{"formula": "Bi2Ti3(PO4)6", "space_group": "R3", "property": "band gap under pressure", "method": {"name": "r²SCAN, from cells of slightly less and more volume with the shape and atoms relaxed, at 0 K", "program": "dft", "known_error": "In our tests of r²SCAN on nine mostly stiff crystals without moments, the gap's dE/d ln V was on average 1.0 eV from the measured one and its dE/dP 7 meV per GPa, though a soft crystal's error per GPa can be many times that."}, "notes": ["The slopes leave out spin–orbit coupling, which can change them."], "values": {"gap_slope_with_pressure_meV_per_GPa": 46.2, "gap_slope_with_log_volume_eV": -2.74, "least_direct_gap_slope_with_log_volume_eV": -2.99, "hydrostatic_bulk_modulus_GPa": 59.3}, "structure": {"cell": {"a": 8.387, "c": 22.647}, "sites": [["Bi", "3a", 0, 0, -0.0007], ["Bi", "3a", 0, 0, 0.4687], ["Ti", "3a", 0, 0, 0.1552], ["Ti", "3a", 0, 0, 0.6375], ["Ti", "3a", 0, 0, 0.838], ["P", "9b", -0.0013, 0.3528, 0.5791], ["P", "9b", 0.0187, 0.7263, 0.742], ["O", "9b", 0.0073, 0.4535, 0.635], ["O", "9b", 0.0215, 0.8372, 0.0811], ["O", "9b", 0.0454, 0.826, 0.6832], ["O", "9b", 0.078, 0.8665, 0.7912], ["O", "9b", 0.0863, 0.8489, 0.4156], ["O", "9b", 0.1544, 0.4741, 0.8646], ["O", "9b", 0.1852, 0.46, 0.2531], ["O", "9b", 0.1926, 0.4471, 0.5516]], "relaxed_in": "r²SCAN", "starting_structure": "a calculated one from the Alexandria database"}, "ground_state": {"method": "r²SCAN", "program": "dft", "energy_above_hull_meV_per_atom": 66, "band_gap_eV": 2.99, "band_gap_with_spin_orbit_eV": 2.94, "magnetic_order": "none"}, "notes_on_the_results": {"notes": ["With 2% less and more volume (steps of 0.02 in ln V), and the shape and atoms relaxed, the pressure changes by +1.24 and −1.13 GPa, which is a bulk modulus of 59.3 GPa. Each 1% of volume changes a by 0.40% and c by 0.19%.", "The r²SCAN gap changes by +58 meV when squeezed and by −52 meV when stretched, so dE/d ln V is −2.74 eV and dE/dP is 46.2 meV per GPa.", "The least direct gap changes by +62 meV when squeezed and by −58 meV when stretched, so its dE/d ln V is −2.99 eV and its dE/dP is 50.4 meV per GPa.", "The remaining notes are on the crystal's structure and ground state.", "Without spin–orbit coupling, a wide gap in r²SCAN of an oxide of Bi is typically within about 10% of the measured edge of absorption."]}, "run_times": {"this_property": ["r²SCAN relaxation in a fixed cell, 7 runs (35 atoms, 98 k-points): from 50 s (4 steps) to 2.2 min (8 steps) on 16 vCPUs (Intel Xeon), summing to 9.1 min.", "r²SCAN single point with band energies, 3 runs (35 atoms, 25 k-points, bands at 31 k-points): 21 to 26 s each on 16 vCPUs (Intel Xeon), summing to 68 s.", "Together these used 2.7 vCPU-hours."]}}